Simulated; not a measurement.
{"formula": "V3NiP4", "space_group": "Pm", "property": "magnetic moments under pressure", "method": {"name": "r²SCAN, from cells of slightly less and more volume with the shape and atoms relaxed, at 0 K", "program": "dft", "known_error": "In our tests of r²SCAN on three strongly magnetic metals, the net moment's fall with pressure was within 12% of the measured one in two of them, but three times too small in YFe₂, and in 29 crystals whose d ln m/d ln V was 1 or more, another meta-GGA found no magnetic order in half, and typically differed by a factor of two in the rest."}, "notes": ["The remaining notes are on the crystal's structure and ground state.", "r²SCAN can give a metal moments that are too large, or that the real one lacks, and can choose the wrong order."], "structure": {"cell": {"a": 5.363, "b": 3.239, "c": 6.098, "beta": 90.35}, "sites": [["V", "1a", 0, 0, 0], ["V", "1a", 0.4953, 0, 0.0854], ["V", "1b", 0.5055, 0.5, 0.4831], ["Ni", "1b", 0.0008, 0.5, 0.5884], ["P", "1a", 0.2913, 0, 0.7057], ["P", "1a", 0.8116, 0, 0.3611], ["P", "1b", 0.1948, 0.5, 0.2212], ["P", "1b", 0.6947, 0.5, 0.8546]], "relaxed_in": "r²SCAN", "starting_structure": "a guess, made by putting other elements into another crystal's structure, and relaxing or resizing it with learned potentials"}, "values": {"log_moment_slope_with_log_volume": 6.5, "hydrostatic_bulk_modulus_GPa": 124}, "ground_state": {"method": "r²SCAN", "program": "dft", "energy_above_hull_meV_per_atom": 64, "magnetic_order": "ferrimagnetic"}, "notes_on_the_results": {"notes": ["With 2% less and more volume (steps of 0.02 in ln V), and the shape and atoms relaxed, in the same magnetic order, the pressure changes by +2.66 and −2.28 GPa, which is a bulk modulus of 124 GPa. Each 1% of volume changes a by 0.32%, b by 0.50% and c by 0.18%, and the angles too.", "The integral of the spin density's size, which is 0.34 μB per atom, changes by −12.19% when squeezed and by +13.81% when stretched, so d ln m/d ln V is 6.50. The net moment changes by −0.003 and +0.009 μB per formula unit."]}, "run_times": {"this_property": ["r²SCAN relaxation in a fixed cell, 7 runs (8 atoms, 792 k-points, spin-polarised): from 31 s (3 steps) to 2.6 min (5 steps) on 16 vCPUs, summing to 10 min."]}}